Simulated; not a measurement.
{"formula": "RaAsH", "space_group": "R3m", "property": "electric field gradients and quadrupole couplings", "method": {"name": "r²SCAN+rVV10", "program": "dft", "known_error": "In our tests on 74 crystals, 83 quadrupole couplings of various elements lay typically 10% from the measured ones, and within 25% four times in five, though small ones can be far off."}, "notes": ["The gradients are for atoms at rest. Vzz is the tensor's principal value of largest size. A coupling is the size of eQVzz/h, for the isotope's tabulated quadrupole moment Q (Stone, IAEA, INDC(NDS)-0833, 2021).", "We haven't compared a gradient at Ra with measurement, so the known error doesn't cover it.", "Our tests had no ²H.", "The values leave out spin–orbit coupling.", "The remaining notes are on the crystal's structure and ground state.", "Nearly all the compounds of Ra from which the hull is built are copies of like elements' compounds, so a missing competing phase is likelier than usual.", "The gap in r²SCAN+rVV10 is typically 20 to 30% too narrow, by our tests.", "With spin–orbit coupling a gap in r²SCAN+rVV10 is usually too narrow, so it needn't be nearer the real one than the gap without."], "structure": {"cell": {"a": 5.163, "c": 11.01}, "sites": [["Ra", "3a", 0, 0, 0], ["As", "3a", 0, 0, 0.4964], ["H", "3a", 0, 0, 0.3562]], "relaxed_in": "r²SCAN+rVV10", "starting_structure": "a guess, made by putting other elements into another crystal's structure, with its cell estimated from like compounds, by learned potentials and a fit to DFT's volumes"}, "values": {"sites": {"Ra": {"Vzz_1e21_V_per_m2": -0.69, "asymmetry": 0.0}, "As": {"Vzz_1e21_V_per_m2": 27.7, "asymmetry": 0.0, "Vzz_axis": "along c (towards a neighbouring H)", "isotope": "75As", "quadrupole_coupling_size_MHz": 208, "highest_NQR_line_MHz": 104}, "H": {"Vzz_1e21_V_per_m2": 1.32, "asymmetry": 0.0, "isotope": "2H", "quadrupole_coupling_size_MHz": 0.091, "highest_NQR_line_MHz": 0.068}}}, "ground_state": {"method": "r²SCAN+rVV10", "program": "dft", "energy_above_hull_meV_per_atom": 0, "magnetic_order": "none"}, "notes_on_the_results": {"notes": ["By Löwdin's projections, As's p orbital along the axis of Vzz holds 0.93 electrons, and the two across it 1.48 each on average. These counts move charge from anions to cations, so they compare only between sites with like neighbours, and to about 0.03 electron. In our tests such counts followed large changes of a gradient, but not always those of about 10%."]}, "run_times": {"this_property": ["r²SCAN+rVV10 single point with electric field gradients (3 atoms, 8×8×8 k-mesh): 9 s on 4 vCPUs (Intel Xeon).", "r²SCAN+rVV10 single point (3 atoms, 8×8×8 k-mesh): 19 s on 4 vCPUs (Intel Xeon).", "Together these used 1.9 vCPU-minutes."]}}